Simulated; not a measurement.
{"formula": "AgInSe2", "space_group": "R-3m", "property": "phonon-limited electrical resistivity", "method": {"name": "An attempt at harmonic phonons and their coupling to the electrons by linear response in r²SCAN, without spin–orbit coupling, and then at the Boltzmann equation, whose result our own script scales to the converged plasma energy", "program": "dft"}, "notes": ["The DFT code relaxed the crystal again in r²SCAN, where its volume is the same. Linear response gave its harmonic phonons and their coupling to the electrons, on a mesh that stands for a supercell 11 Å wide. The electrons' smearing of 0.4 eV, with which the phonons were calculated, can hide a weak charge-density wave. For the sums over the Fermi surface, the phonons and their coupling were interpolated onto a much denser mesh.", "The remaining notes are on the crystal's structure and ground state.", "A real form can lie above another if it is made at high pressure or temperature. DFT can also misrank two forms, as r²SCAN puts rutile above anatase, and hcp Co above bcc.", "r²SCAN puts Cu's and Ag's filled d levels too high, so such a compound's gap is typically 0.6 to 1.1 eV too narrow, and can close."], "caution": "Some of these results are doubtful; see the notes after them.", "structure": {"cell": {"a": 3.964, "c": 19.891}, "sites": [["Ag", "3a", 0, 0, 0], ["In", "3b", 0, 0, 0.5], ["Se", "6c", 0, 0, 0.2464]], "relaxed_in": "r²SCAN", "starting_structure": "a calculated one from the Materials Project"}, "values": {"resistivity_300K_microohm_cm": null}, "ground_state": {"method": "r²SCAN", "program": "dft", "energy_above_hull_meV_per_atom": 66, "magnetic_order": "none"}, "notes_on_the_results": {"notes": ["No value is given. It is a semimetal or a poor metal, with a plasma energy of 1.1 eV in r²SCAN, whose few carriers depend too much on the functional and the mesh.", "The run's numbers follow all the same. They may be far off.", "By the Boltzmann equation, phonons give a perfect crystal 387 μΩ cm at 300 K, as the inverse of its mean conductivity. It is 448 in the plane of a and b, and 305 along c.", "Carriers, in r²SCAN: a plasma energy of 1.12 eV, 0.17 states per eV per atom at the Fermi level, and a root mean square speed of 0.25 × 10⁶ m/s. The plasma energy is a root mean square over directions. It is 1.03 in the plane of a and b, and 1.28 along c.", "Scattering: λ = 0.51, and λ_tr = 0.88 with each collision counted by how much it turns the current. Half of λ_tr comes from phonons under 6.6 meV. The lifetime, by Drude's formula, is 10.1 fs.", "In μΩ cm, the resistivity is 1207 λ_tr over the square of the plasma energy in eV, times 0.99 for how fully 300 K excites the phonons, and times 0.46 for the rest: the current favours the states that scatter least, and the bands change within kT of the Fermi level. With only the temperature and the phonons' excitation changed, as in Ziman's formula, it rises by 0.339% per K at 300 K, and falls to 89 μΩ cm at 77 K, where that formula errs high. Half of the resistivity at 77 K comes from phonons under 6.4 meV.", "The mean free path, weighted by the current, is 4.65 nm. A square wire 8 nm wide along c, the best of three directions at right angles, would have 455 μΩ cm, if its walls scatter every electron diffusely. Wires in other directions may differ: in our two tests on cubic metals, they gave up to 7% more in NiAl, and about twice as much in ReO₃.", "By Drude's formula, the resistivity is scaled from the plasma energy on the Fermi surface's mesh to the converged one. The mean free path isn't scaled, and its change with the mesh isn't given. With an eighth of the points on the mesh for the Fermi surface, the resistivity comes out 15% higher, and changes by up to 22% along single directions, and the wire's differs by 23%. The density of states on the mesh for the Fermi surface is 4% below the converged one, so λ is probably about as much too low. The figure that is given for the states at the Fermi level is the converged one, and not the mesh's. The phonons' own mesh wasn't refined. At q = (0, 0, 1.5) and q = (0.5, 0, 0.5) in the reciprocal axes of the cell that is given, where a distortion would double the primitive cell, the phonons are merely interpolated, so an instability there could be missed.", "The remaining notes are on the crystal's structure and ground state.", "The crystal lies 66 meV per atom above another structure of this formula, a measured one (COD 1509409) in space group I-42d."], "on_the_method": {"known_error": "In our tests it gave 0.35 to 1.6 times the measured resistivities of 37 compounds, and typically 0.85 times. Those runs had passed the checks that this one failed."}}, "run_times": {"this_property": ["r²SCAN single point, 3 runs (4 atoms): from 5 s (108 k-points) to 7 s (512 k-points) on 4 vCPUs (AMD EPYC), summing to 18 s.", "r²SCAN relaxation (4 atoms, 242 k-points, 4 steps): 9 s on 4 vCPUs (AMD EPYC).", "r²SCAN relaxation (4 atoms, 2,704 k-points, 4 steps): 11 s on 16 vCPUs (AMD EPYC).", "r²SCAN DFPT electron–phonon coupling with its ground state, Boltzmann resistivity and Eliashberg equations (4 atoms, 432 k-points, 16-point q-mesh, 8,192-point fine k- and q-mesh): 24 min on 16 vCPUs (AMD EPYC).", "Together these used 6.5 vCPU-hours."]}}